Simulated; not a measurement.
{"formula": "Mg5AgIn8", "space_group": "I-4", "property": "plasma frequency and Fermi velocity", "method": {"name": "r²SCAN", "program": "The DFT code and BoltzTraP2 26.3.1", "known_error": "In our tests on 28 metals, its plasma frequencies missed the measured ones by 13% in the median and were mostly too high, most of all in the magnets Fe and FeSn, at 1.7 and 2.6 times the measured."}, "notes": ["BoltzTraP2 interpolated the bands from 1760 irreducible k-points. The sums over the Fermi surface are at 300 K, without spin–orbit coupling. The plasma frequency is Drude's, unscreened. All electrons are taken to have one mean free path λ, which isn't calculated. Correlations that make electrons heavier are left out."], "structure": {"cell": {"a": 8.789, "c": 8.682}, "sites": [["Mg", "2a", 0, 0, 0], ["Mg", "8g", 0.1149, 0.3076, 0.6592], ["Ag", "2c", 0, 0.5, 0.25], ["In", "8g", 0.0625, 0.167, 0.324], ["In", "8g", 0.1144, 0.3236, 1.0006]], "relaxed_in": "r²SCAN", "starting_structure": "a calculated one from the Alexandria database"}, "values": {"plasma_frequency_eV": 4.75, "rms_fermi_velocity_1e5_m_per_s": 7.93, "resistivity_times_mean_free_path_1e-16_ohm_m2": 18.8, "lowest_plasma_frequency_eV": 4.53, "highest_plasma_frequency_eV": 4.86, "resistivity_times_mean_free_path_along_best_axis_1e-16_ohm_m2": 18.0, "resistivity_times_mean_free_path_along_worst_axis_1e-16_ohm_m2": 20.9}, "ground_state": {"method": "r²SCAN", "program": "dft", "energy_above_hull_meV_per_atom": 75, "magnetic_order": "none"}, "notes_on_the_results": {"notes": ["The plasma frequency is 4.86 eV in the ab plane and 4.53 along c, with a root mean square of 4.75. On their own k-mesh, these sums have 0.33 states per eV and atom at the Fermi level.", "The resistivity times λ is 18.0 × 10⁻¹⁶ Ω m² in the ab plane and 20.9 along c, with a harmonic mean of 18.8."]}, "run_times": {"this_property": ["r²SCAN single point with band energies, 9 runs (14 atoms, 192 k-points): from 10 s (bands at 36 k-points) to 4.0 min (bands at 1,760 k-points) on 16 vCPUs, summing to 9.3 min.", "BoltzTraP2, band interpolation and Boltzmann transport, 5 runs (14 atoms): from 8 s (6 bands, 36 irreducible k-points) to 26 s (7 bands, 1,760 irreducible k-points) on 4 vCPUs (AMD EPYC), summing to 63 s.", "Together these used 2.6 vCPU-hours."]}}